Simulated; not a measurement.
{"series": "Loss of an alkene from OEt in MCl3(OEt), in the gas", "what_changes": "the central atom, M", "about": "These values are gathered from the members' own records, and the series may have further members that aren't given here. A pair of members is compared in the methods that have both. The methods disagree on it if two put it in opposite orders, each by more than any stated margin, and it's otherwise too close to tell if one is within that margin. Signs are counted likewise. A percentage is null where the mean size is within the margin. Agreement between methods doesn't show that they're right.", "quantities": [{"quantity": "the reaction's enthalpy at 298 K, in kJ/mol", "methods_and_checks": ["Single points, in Gaussian bases, on PBE0-D3(BJ) structures, with shared vibrational and spin–orbit terms. CCSD(T) is in a triple-zeta basis, with MP2's correction to quadruple zeta. A member may never have been made. The check that follows covers only the members that are marked as within it. On 16 measured enthalpies of reductive elimination (of H2, CH4, SiH4 or a halogen, mostly from groups 13 and 14), ωB97M-V is off by a mean of 11 kJ/mol (3.7%), and passes the marks that were set beforehand."], "members": [{"member": "TiCl3(OEt)", "ωB97M-V": 79.2, "PBE0-D3(BJ)": 95.0, "r²SCAN-D4": 88.2, "ωB97M(2)": 88.0, "CCSD(T)": 82.7}, {"member": "ZrCl3(OEt)", "ωB97M-V": 71.3, "PBE0-D3(BJ)": 87.0, "r²SCAN-D4": 80.3, "ωB97M(2)": 76.9, "CCSD(T)": 71.3}, {"member": "HfCl3(OEt)", "ωB97M-V": 69.2, "PBE0-D3(BJ)": 84.3, "r²SCAN-D4": 77.6, "ωB97M(2)": 75.4, "CCSD(T)": 68.4}, {"member": "GeCl3(OEt)", "ωB97M-V": 62.1, "PBE0-D3(BJ)": 74.1, "r²SCAN-D4": 68.3, "ωB97M(2)": 65.0, "CCSD(T)": 59.0}, {"member": "SnCl3(OEt)", "ωB97M-V": 59.2, "PBE0-D3(BJ)": 71.6, "r²SCAN-D4": 65.7, "ωB97M(2)": 61.0, "CCSD(T)": 55.8}], "agreement": {"margin": 4.0, "all methods": {"on_each_member's_sign": {"agree": 5, "disagree": 0}, "on_each_pair's_order": {"agree": 8, "disagree": 0, "too_close_to_tell": 2}}, "PBE0-D3(BJ) against ωB97M-V": {"on_each_member's_sign": {"agree": 5, "disagree": 0}, "on_each_pair's_order": {"agree": 8, "disagree": 0, "too_close_to_tell": 2}, "mean_difference": 14.2, "mean_absolute_difference_as_percent_of_the_mean_size": 20.8, "mean_absolute_difference_in_changes_between_members_as_percent_of_their_mean_size": 22.2}, "r²SCAN-D4 against ωB97M-V": {"on_each_member's_sign": {"agree": 5, "disagree": 0}, "on_each_pair's_order": {"agree": 8, "disagree": 0, "too_close_to_tell": 2}, "mean_difference": 7.82, "mean_absolute_difference_as_percent_of_the_mean_size": 11.5, "mean_absolute_difference_in_changes_between_members_as_percent_of_their_mean_size": 16.5}, "ωB97M(2) against ωB97M-V": {"on_each_member's_sign": {"agree": 5, "disagree": 0}, "on_each_pair's_order": {"agree": 8, "disagree": 0, "too_close_to_tell": 2}, "mean_difference": 5.06, "mean_absolute_difference_as_percent_of_the_mean_size": 7.4, "mean_absolute_difference_in_changes_between_members_as_percent_of_their_mean_size": 35.2}, "CCSD(T) against ωB97M-V": {"on_each_member's_sign": {"agree": 5, "disagree": 0}, "on_each_pair's_order": {"agree": 8, "disagree": 0, "too_close_to_tell": 2}, "mean_difference": -0.76, "mean_absolute_difference_as_percent_of_the_mean_size": 3.2, "mean_absolute_difference_in_changes_between_members_as_percent_of_their_mean_size": 34.3}}}, {"quantity": "the saddle point's enthalpy over the separate reactants at 298 K, in kJ/mol", "methods_and_checks": ["Single points, in Gaussian bases, on PBE0-D3(BJ) structures, with shared vibrational and spin–orbit terms. CCSD(T) is in a triple-zeta basis, with MP2's correction to quadruple zeta. A member may never have been made. The check that follows covers only the members that are marked as within it. A check on 9 measured activation energies (of β-hydride elimination from alkyls of B, Al and Ga, and of the decay of SiH4, Si2H6 and GeH4) missed its marks, as only 5 gave a saddle in PBE0. With ωB97M-V added for such saddles, 9 of the same cases give one, and ωB97M-V is off by a mean of 10 kJ/mol (6.3%), and most on Si2H6, whose saddle lies under its products. Its changes between like molecules are 83% off, and too few are clear for a verdict."], "members": [{"member": "TiCl3(OEt)", "ωB97M-V": 228.5, "PBE0-D3(BJ)": 234.0, "r²SCAN-D4": 222.4, "ωB97M(2)": 223.0, "CCSD(T)": 231.5}, {"member": "ZrCl3(OEt)", "ωB97M-V": 251.9, "PBE0-D3(BJ)": 251.9, "r²SCAN-D4": 237.3, "ωB97M(2)": 248.5, "CCSD(T)": 254.8}, {"member": "HfCl3(OEt)", "ωB97M-V": 257.7, "PBE0-D3(BJ)": 256.6, "r²SCAN-D4": 241.0, "ωB97M(2)": 254.8, "CCSD(T)": 261.3}, {"member": "GeCl3(OEt)", "ωB97M-V": 243.8, "PBE0-D3(BJ)": 240.0, "r²SCAN-D4": 225.2, "ωB97M(2)": 244.5, "CCSD(T)": 248.5}, {"member": "SnCl3(OEt)", "ωB97M-V": 244.1, "PBE0-D3(BJ)": 237.7, "r²SCAN-D4": 221.5, "ωB97M(2)": 242.3, "CCSD(T)": 245.3}], "agreement": {"margin": 4.0, "all methods": {"on_each_member's_sign": {"agree": 5, "disagree": 0}, "on_each_pair's_order": {"agree": 5, "disagree": 0, "too_close_to_tell": 5}}, "PBE0-D3(BJ) against ωB97M-V": {"on_each_member's_sign": {"agree": 5, "disagree": 0}, "on_each_pair's_order": {"agree": 8, "disagree": 0, "too_close_to_tell": 2}, "mean_difference": -1.16, "mean_absolute_difference_as_percent_of_the_mean_size": 1.4, "mean_absolute_difference_in_changes_between_members_as_percent_of_their_mean_size": 41.5}, "r²SCAN-D4 against ωB97M-V": {"on_each_member's_sign": {"agree": 5, "disagree": 0}, "on_each_pair's_order": {"agree": 6, "disagree": 0, "too_close_to_tell": 4}, "mean_difference": -15.7, "mean_absolute_difference_as_percent_of_the_mean_size": 6.4, "mean_absolute_difference_in_changes_between_members_as_percent_of_their_mean_size": 55.6}, "ωB97M(2) against ωB97M-V": {"on_each_member's_sign": {"agree": 5, "disagree": 0}, "on_each_pair's_order": {"agree": 8, "disagree": 0, "too_close_to_tell": 2}, "mean_difference": -2.58, "mean_absolute_difference_as_percent_of_the_mean_size": 1.2, "mean_absolute_difference_in_changes_between_members_as_percent_of_their_mean_size": 21.1}, "CCSD(T) against ωB97M-V": {"on_each_member's_sign": {"agree": 5, "disagree": 0}, "on_each_pair's_order": {"agree": 9, "disagree": 0, "too_close_to_tell": 1}, "mean_difference": 3.08, "mean_absolute_difference_as_percent_of_the_mean_size": 1.3, "mean_absolute_difference_in_changes_between_members_as_percent_of_their_mean_size": 11.6}}}]}